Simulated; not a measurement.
{"formula": "BeO", "space_group": "Pm-3n", "property": "effective masses", "method": {"name": "r²SCAN without spin–orbit coupling or phonons, as the bare bands' conductivity masses, averaged over each edge's carriers at 300 K", "program": "The DFT code and BoltzTraP2 26.3.1", "known_error": "In our tests against HSE06 with spin–orbit coupling, r²SCAN's mean masses were 8% off for the electrons of 12 semiconductors and 13% off for the holes of nine, which were mostly too light."}, "notes": ["The distance to the next band is the least at one k-point, among the states within 0.1 eV of the edge.", "The remaining notes are on the crystal's structure and ground state.", "The gap in r²SCAN is typically 20 to 30% too narrow, by our tests."], "caution": "The crystal's structure or ground state is in some doubt; see the notes after the results.", "structure": {"cell": {"a": 4.642}, "sites": [["Be", "6c", 0.25, 0, 0.5], ["O", "6d", 0.25, 0.5, 0]], "relaxed_in": "r²SCAN", "starting_structure": "a calculated one from the Alexandria database"}, "values": {"electron_mass_mₑ": 0.55, "electron_density_of_states_mass_mₑ": 0.54, "effective_density_of_conduction_states_at_300_K_per_cm3": 9.9e+18, "conduction_bottom_at": "Γ", "distance_to_the_next_conduction_band_eV": 2.31, "hole_mass_mₑ": 1.1, "hole_density_of_states_mass_mₑ": 7.3, "effective_density_of_valence_states_at_300_K_per_cm3": 5e+20, "valence_top_at": "Γ", "distance_to_the_next_valence_band_eV": 0.0}, "ground_state": {"method": "r²SCAN", "program": "dft", "energy_above_hull_meV_per_atom": 114, "magnetic_order": "none"}, "notes_on_the_results": {"notes": ["Three bands meet at the valence top, to within 5 meV.", "The remaining notes are on the crystal's structure and ground state.", "The crystal lies 114 meV per atom above another structure of this formula, a measured one (COD 9008861) in space group P6_3mc."]}, "run_times": {"this_property": ["r²SCAN single point with band energies, 3 runs (12 atoms, 5×5×5 k-mesh): from 4 s (bands at 1 k-point) to 5 s (bands at 116 k-points) on 4 vCPUs (AMD EPYC), summing to 14 s.", "r²SCAN single point with band energies, 4 runs (12 atoms, 5×5×5 k-mesh): from 4 s (bands at 252 k-points) to 5 s (bands at 242 k-points) on 16 vCPUs (AMD EPYC), summing to 17 s.", "BoltzTraP2, band interpolation and Boltzmann transport (12 atoms, 4 bands, 614 irreducible k-points): 19 s on 4 vCPUs (AMD EPYC).", "Together these used 6.7 vCPU-minutes."]}}